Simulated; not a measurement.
{"formula": "GaRuO4", "space_group": "P2_1/c", "property": "band gap", "method": {"name": "HSE06, without phonons or spin–orbit coupling", "program": "dft", "known_error": "In our one test on a magnet of a 4d or 5d metal HSE06's gap was about 2 eV wider than the measured one, and in 44 magnetic insulators of 3d metals it missed by 0.7 eV on average."}, "notes": ["Whether the gap is direct is judged in the zone of the magnetic cell, which is twice as large as the crystal's primitive cell and folds its bands.", "The remaining notes are on the crystal's structure and ground state.", "r²SCAN can choose the wrong magnetic order, or give one to a crystal that really has none."], "caution": "Some of these results are doubtful; see the notes after them.", "values": {"band_gap_eV": 1.71, "gap_type": "indirect", "least_direct_gap_eV": 1.79}, "structure": {"cell": {"a": 5.458, "b": 4.538, "c": 5.451, "beta": 113.33}, "sites": [["Ga", "2a", 0, 0, 0], ["Ru", "2d", 0.5, 0, 0.5], ["O", "4e", 0.1586, 0.193, 0.3537], ["O", "4e", 0.3502, 0.7015, 0.6594]], "relaxed_in": "r²SCAN", "starting_structure": "a calculated one from the Alexandria database"}, "ground_state": {"method": "r²SCAN", "program": "dft", "energy_above_hull_meV_per_atom": 5, "band_gap_eV": 0.47, "magnetic_order": "antiferromagnetic"}, "notes_on_the_results": {"notes": ["HSE06 can hold up moments and open a false gap in a compound of a 4d or 5d metal that is really a metal, as many ruthenates and molybdates are.", "The remaining notes are on the crystal's structure and ground state.", "The ground state leaves out spin–orbit coupling, which is strong on Ru, and can change or remove the moments, and with them the order and any gap."]}, "run_times": {"this_property": ["HSE06 single point with band energies (24 atoms, 32 k-points, bands at 6 k-points, spin-polarised): 6.2 min on 16 vCPUs (AMD EPYC)."]}}